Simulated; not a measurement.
{"formula": "Ta3Si2", "space_group": "P4/mbm", "property": "relaxed structure and formation energy", "method": {"name": "r²SCAN", "program": "dft", "known_error": "On alloys and other crystals with few anions or none in our tests, it missed measured formation enthalpies by 0.05 eV per atom and volumes by 1.5% on average. Its competing phases and elements may have used one too. Put on one zero, their energies agreed within 0.13 meV per atom in nine of ten, but about one magnetic run in fifty ended in another state."}, "notes": ["A learned potential took the relaxation's first steps, and DFT finished it. No distortion of lower symmetry was looked for, except any that an order of spins or orbitals brings, so the crystal may be unstable against one.", "The values with spin–orbit coupling rest on a further run, with no atom moved. All the others leave it out.", "The hull is built from a list of measured and predicted phases of these elements, in the same method. Most of those were relaxed by a learned potential and then loosely by DFT, which in a few left the potential's cell as it was.", "In our tests the cohesive energies of 22 transition metals missed by 0.4 eV per atom on average, and a compound carries its elements' errors in proportion.", "The states at the Fermi level are averaged over about 0.1 eV.", "A label such as Ta1 counts that element's sites, in the structure's order.", "The formation energy is relative to bcc Ta and diamond Si.", "Our list of phases has no other structure of this formula, so none was compared."], "structure": {"cell": {"a": 6.68, "c": 3.5}, "sites": [["Ta", "2a", 0, 0, 0], ["Ta", "4h", 0.1707, 0.6707, 0.5], ["Si", "4g", 0.372, 0.872, 0]], "relaxed_in": "r²SCAN", "before_relaxation": {"source": "a calculated one from the Open Quantum Materials Database", "space_group": "P4/mbm", "cell": {"a": 6.712, "c": 3.522}, "sites": [["Ta", "2a", 0, 0, 0], ["Ta", "4h", 0.1703, 0.6703, 0.5], ["Si", "4g", 0.3714, 0.8714, 0]]}}, "values": {"formation_energy_eV_per_atom": -0.607, "energy_above_hull_meV_per_atom": 44, "cohesive_energy_eV_per_atom": 7.25, "band_gap_eV": 0.0, "states_at_fermi_level_per_eV_per_atom": 0.57, "unenhanced_sommerfeld_coefficient_mJ_per_K2_per_mol_of_atoms": 1.35, "density_g_per_cm3": 12.74, "volume_Å3_per_atom": 15.62, "magnetic_order": "none", "formation_energy_with_spin_orbit_eV_per_atom": -0.614, "band_gap_with_spin_orbit_eV": 0.0, "states_at_fermi_level_with_spin_orbit_per_eV_per_atom": 0.54, "dimensions_of_bonding": 3, "is_polar": false, "nearest_neighbours_Å": {"Si–Si": 2.42, "Ta–Si": 2.58}, "neighbours": {"Ta1": "4 Si at 2.63 Å and 10 Ta (8 at 3.03 and 2 at 3.50 Å)", "Ta2": "6 Si (2 at 2.58 and 4 at 2.67 Å) and 11 Ta (4 at 3.03, 1 at 3.23 and 6 at 3.50 Å)", "Si": "1 Si at 2.42 Å and 8 Ta (2 at 2.58, 2 at 2.63 and 4 at 2.67 Å)"}, "lowest_mixture_of_other_formulas": [{"formula": "Ta5Si3", "space_group": "I4/mcm", "share_of_atoms": 0.914, "formation_energy_eV_per_atom": -0.669, "structure_is_from": "the Materials Project"}, {"formula": "TaSi2", "space_group": "P6_422", "share_of_atoms": 0.086, "formation_energy_eV_per_atom": -0.46, "structure_is_from": "the Materials Project"}], "energy_above_that_mixture_meV_per_atom": 44}, "notes_on_the_results": {"notes": ["The relaxed crystal is itself among the listed phases, one built by analogy.", "No lower state came from starting with parallel or opposed spins."]}, "run_times": {"relaxation_and_ground_state": ["The learned potential PET-MAD, first guess at the structure, which DFT may not use (10 atoms): 14 s on 4 vCPUs (AMD EPYC).", "r²SCAN single point, 10 runs: from 6 s (10 atoms, 250 k-points, light settings) to 23 s (20 atoms, 108 k-points, spin-polarised, light settings) on 4 vCPUs (AMD EPYC), summing to 2.0 min.", "r²SCAN single point, 2 runs (20 atoms, spin-polarised, light settings): 7 s (5×5×5 k-mesh) and 9 s (108 k-points) on 16 vCPUs (AMD EPYC).", "r²SCAN relaxation (10 atoms, 224 k-points, 5 steps): 11 s on 4 vCPUs (AMD EPYC).", "r²SCAN relaxation (10 atoms, 576 k-points, 5 steps): 9 s on 16 vCPUs (AMD EPYC).", "r²SCAN single point with band energies (10 atoms, 300 k-points, bands at 158 k-points): 6 s on 16 vCPUs (AMD EPYC).", "r²SCAN single point with density of states (10 atoms, 108 k-points, 864-point k-mesh for the density of states): 10 s on 4 vCPUs (AMD EPYC).", "r²SCAN+SOC single point with density of states (10 atoms, 108 k-points, 864-point k-mesh for the density of states): 16 s on 16 vCPUs (AMD EPYC).", "Together these used 23 vCPU-minutes."]}}